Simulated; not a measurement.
{"formula": "Sr3LaMn2W2O12", "space_group": "P1", "property": "lattice thermal conductivity", "of": {"temperature_K": 600}, "method": {"name": "the phonons' Boltzmann equation with three-phonon, four-phonon and isotope scattering but none by spins, and wave-like tunnelling between branches, on forces from r²SCAN+U", "program": "The DFT code, phono3py 4.13 and FourPhonon 1.3, with our own scripts for the force constants", "known_error": "In our test of r²SCAN near 300 K on 7 crystals with such strongly damped phonons, it was typically a factor of 1.4 from the measured value, and mostly too low. None of those was a metal or a magnet, or held hydrogen."}, "notes": ["The crystal is taken as perfectly ordered, and any mixing of its elements on one kind of site, as in a solid solution, would usually lower the conductivity, and greatly if their masses differ widely.", "The conductivity is a mean over directions, for the perfect lattice as it is at 0 K, whether or not that survives to this temperature.", "The force constants were fitted to the forces in 142 randomly displaced supercells, with Born charges found by perturbation theory with PBEsol+U, on the crystal as relaxed in that, with a U of 3.9 eV on Mn and 6.2 eV on W.", "The forces are those of the antiferromagnetic state that was calculated, at 0 K. Heat that the spins carry is left out, and so is their scattering of phonons. That scattering would lower the lattice's part, above all where the spins are disordered. In our test at 300 K, MnF₂, MnO and MnTe, and NiO and Fe₂O₃ with a U, came out at 0.7 to 1.4 times their measured conductivities, but Cr₂O₃ at 3.4 times.", "The strongest bonds set the cubic forces' share, which says little of a loosely held atom.", "The carriers' medians are weighted by the heat that each mode carries, and that of the free path needn't be the product of the other two. These medians follow whichever modes still carry the heat, so more scattering can raise them.", "Branches are counted from the lowest at each wavevector.", "The phonons' mesh has 405 wavevectors, and a listed mode's share of the heat is that of all its equivalent wavevectors together. The modes nearest Γ also stand for the longer waves that the mesh misses, so their shares, and those of the lowest frequencies, depend on the mesh.", "Tunnelling between branches is in the conductivity, and is left out of the shares of the heat and of the medians.", "An element's sites are numbered in the order in which the structure lists them.", "The heat capacity and the diffusivity too are the vibrations' alone.", "Wavevectors q are in the reciprocal axes of the conventional cell.", "The values leave out spin–orbit coupling.", "The remaining notes are on the crystal's structure and ground state.", "The gap in r²SCAN+U may be too narrow, but a U on Mo or W can also open a gap in a crystal that is really a metal.", "The magnetic orders were compared without spin–orbit coupling, which is strong on W, and can change which is lowest.", "r²SCAN+U can choose the wrong magnetic order, or give one to a crystal that really has none."], "caution": "Some of these results are doubtful; see the notes after them.", "structure": {"cell": {"a": 5.673, "b": 5.705, "c": 8.063, "alpha": 90.16, "beta": 89.86, "gamma": 90.68}, "sites": [["Sr", "1a", 0, 0, 0], ["Sr", "1a", 0.0194, 0.0764, 0.4974], ["Sr", "1a", 0.5084, 0.5668, 0.4946], ["La", "1a", 0.5083, 0.5009, 0.006], ["Mn", "1a", 0.0082, 0.5382, 0.7461], ["Mn", "1a", 0.5085, 0.0341, 0.2504], ["W", "1a", 0.0109, 0.5376, 0.2497], ["W", "1a", 0.5071, 0.0374, 0.7474], ["O", "1a", 0.0924, 0.5533, 0.0033], ["O", "1a", 0.2006, 0.8121, 0.2829], ["O", "1a", 0.2348, 0.8446, 0.7152], ["O", "1a", 0.2915, 0.3341, 0.2784], ["O", "1a", 0.3196, 0.3123, 0.7162], ["O", "1a", 0.4392, 0.0584, 0.9839], ["O", "1a", 0.5809, 0.0219, 0.5167], ["O", "1a", 0.6951, 0.7625, 0.7918], ["O", "1a", 0.7208, 0.7372, 0.2055], ["O", "1a", 0.7765, 0.2385, 0.7888], ["O", "1a", 0.8055, 0.2738, 0.204], ["O", "1a", 0.9426, 0.5202, 0.4909]], "relaxed_in": "r²SCAN+U (U = 1.7 eV on Mn and 3 eV on W)", "starting_structure": "a calculated one from the Materials Project"}, "values": {"conductivity_W_per_m_K": 1.7, "conductivity_by_axis_W_per_m_K": {"a": 1.7, "b": 1.5, "c": 1.8}, "isotopically_pure_conductivity_W_per_m_K": 1.7, "conductivity_in_100_nm_grains_W_per_m_K": 1.5, "conductivity_by_axis_within_one_100_nm_grain_W_per_m_K": {"a": 1.5, "b": 1.4, "c": 1.6}, "frequency_below_which_heat_is_carried_in_100_nm_grains_cm-1": {"50%": 56, "90%": 170}, "percent_of_heat_by_the_lowest_three_branches_in_100_nm_grains": 75, "lattice_thermal_diffusivity_mm2_per_s": 0.56, "isochoric_heat_capacity_MJ_per_m3_K": 2.99, "heat_carriers": {"median_free_path_nm": 16, "median_speed_km_per_s": 2.8, "median_lifetime_ps": 4.7, "percent_of_heat_capacity_that_carries_half_the_heat": 0.3}, "frequency_below_which_heat_is_carried_cm-1": {"50%": 50, "90%": 147}, "percent_of_heat_by_frequency_cm-1": {"0 to 50": 48, "50 to 100": 36, "100 to 150": 6, "150 to 200": 2, "200 to 250": 1, "250 to 300": 1, "over 300": 5}, "percent_of_heat_by_branch": {"1": 20, "2": 29, "3": 30, "4": 1, "5": 2, "6": 1, "7 to 60": 17}, "modes_that_carry_the_most_heat": [{"branch": 3, "at": "q = (1/9, 0, 0)", "equivalent_wavevectors": 2, "frequency_cm-1": 37, "speed_km_per_s": 5.6, "lifetime_ps": 14, "percent_of_heat": 5.4}, {"branch": 3, "at": "q = (0, 1/9, 0)", "equivalent_wavevectors": 2, "frequency_cm-1": 33, "speed_km_per_s": 4.9, "lifetime_ps": 11, "percent_of_heat": 3.2}, {"branch": 3, "at": "q = (0, 0, 1/5)", "equivalent_wavevectors": 2, "frequency_cm-1": 47, "speed_km_per_s": 5.5, "lifetime_ps": 6.1, "percent_of_heat": 3.2}, {"branch": 2, "at": "q = (0, 0, 1/5)", "equivalent_wavevectors": 2, "frequency_cm-1": 28, "speed_km_per_s": 3.2, "lifetime_ps": 15, "percent_of_heat": 2.6}, {"branch": 2, "at": "q = (0, 1/9, 0)", "equivalent_wavevectors": 2, "frequency_cm-1": 21, "speed_km_per_s": 3.3, "lifetime_ps": 18, "percent_of_heat": 2.6}, {"branch": 2, "at": "q = (1/9, 0, 0)", "equivalent_wavevectors": 2, "frequency_cm-1": 21, "speed_km_per_s": 3.1, "lifetime_ps": 20, "percent_of_heat": 2.5}, {"branch": 1, "at": "q = (0, 0, 1/5)", "equivalent_wavevectors": 2, "frequency_cm-1": 26, "speed_km_per_s": 3.1, "lifetime_ps": 14, "percent_of_heat": 2.3}, {"branch": 3, "at": "q = (1/9, 0, 1/5)", "equivalent_wavevectors": 2, "frequency_cm-1": 62, "speed_km_per_s": 5.4, "lifetime_ps": 5.8, "percent_of_heat": 2.2}], "heat_capacity_weighted_anharmonic_linewidth_percent_of_frequency": 7.6, "cubic_forces_at_classical_thermal_displacements_percent_of_harmonic": 24, "four_phonon_percent_of_heat_carrying_phonons_scattering": 12, "tunnelling_percent_of_conductivity": 39}, "ground_state": {"method": "r²SCAN+U", "program": "dft", "energy_above_hull_meV_per_atom": 12, "magnetic_order": "antiferromagnetic"}, "notes_on_the_results": {"notes": ["Those differ slightly, which adds to the error of any difference between the runs, and can by itself fail a check.", "The conductivity would be 9% higher without four-phonon scattering, and unchanged in the relaxation-time approximation.", "Our own correction for the longest sound waves, which phono3py's mesh samples poorly, gives 12% of the conductivity.", "The grains' walls are taken to scatter every phonon. The conductivity in grains includes 0.66 W/(m K) of tunnelling, which was calculated again with the walls' scattering added to the modes' widths. The values by axis within one grain include tunnelling.", "Tunnelling isn't calculated again for the mean values without four-phonon scattering and with one isotope of each element, but is held at 0.66 W/(m K).", "By the fitted force constants, the lowest optical mode at Γ is 80 cm⁻¹, with 41% of its kinetic energy on W (24% on W2 and 17% on W1), 28% on Sr (12% on Sr2), 16% on La and 14% on O; and the lowest mode of the waves that double the cell, at q = (1/2, 1/2, 0), is 56 cm⁻¹, with 36% of its kinetic energy on La, 29% on Sr (22% on Sr3), 20% on W (10% on W2 and 10% on W1) and 12% on O. A mode can be low because its atoms are heavy, so these shares needn't show which atom is held most loosely.", "At 600 K its phonons are strongly damped. Heat then also shifts their frequencies, which is left out, and can change the value by a third or more.", "A separate calculation of its harmonic spectrum, by frozen waves, found no imaginary mode at its own wavevectors.", "The remaining notes are on the crystal's structure and ground state.", "The lowest calculated mixture of competing phases rests on the fitted energy of W, with which that metal's compounds are usually off by 0.1 eV for each of its atoms, and seldom by over 0.3. Alloys and other metal-rich compounds of W are left out in r²SCAN+U, and one of them might lower the mixture."]}, "run_times": {"this_property": ["Drawing of randomly displaced supercells: 9 s on 4 vCPUs (AMD EPYC).", "r²SCAN+U single point, 145 runs (spin-polarised): from 64 s (120 atoms, 4 k-points) to 23 min (200 atoms, 4 k-points) on 16 vCPUs, summing to 11 h.", "r²SCAN+U single point (160 atoms, 2 k-points, spin-polarised): 13 min on 16 vCPUs (Intel Xeon).", "PBEsol+U single point, 3 runs (40 atoms, spin-polarised): from 22 s (16 k-points) to 67 s (90 k-points) on 16 vCPUs (AMD EPYC), summing to 1.9 min.", "PBEsol+U search for the lowest filling of the orbitals (40 atoms, 8 k-points, spin-polarised, light settings): 1.9 min on 16 vCPUs (AMD EPYC).", "PBEsol+U relaxation (40 atoms, 16 k-points, spin-polarised, 8 steps): 42 s on 16 vCPUs (AMD EPYC).", "PBEsol+U single point with band energies, 2 runs (40 atoms, 90 k-points, spin-polarised): 3.0 min (bands at 79 k-points) and 3.8 min (bands at 36 k-points) on 16 vCPUs.", "PBEsol+U DFPT permittivity and Born charges with their ground state (40 atoms, 36 k-points, further k-points of its own for the field's response, spin-polarised): 7.0 min on 16 vCPUs (AMD EPYC).", "phono3py and FourPhonon, phonon Boltzmann transport with three-phonon scattering and randomly sampled four-phonon processes, after a fit of force constants to given forces (20 atoms, 405 three-phonon q-points): 74 min on 16 vCPUs (AMD EPYC).", "Together these used 207 vCPU-hours."]}}